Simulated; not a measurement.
{"formula": "Cu2P2O7", "space_group": "C2/m", "property": "relaxed structure and formation energy", "method": {"name": "r²SCAN", "program": "dft", "known_error": "On oxides and halides in our tests, it missed measured formation enthalpies by 0.07 eV per atom and volumes by 1% on average. Its competing phases and elements may have used any of our builds. Put on one zero, their energies agreed within 0.13 meV per atom in nine of ten, but about one magnetic run in fifty ended in another state."}, "notes": ["A learned potential took the relaxation's first steps, and DFT finished it. No distortion of lower symmetry was looked for, except any that an order of spins or orbitals brings, so the crystal may be unstable against one.", "The hull is built from a list of measured and predicted phases of these elements, in the same method. Most of those were relaxed by a learned potential and then loosely by DFT, which in a few left the potential's cell as it was.", "In our tests the cohesive energies of 22 transition metals missed by 0.4 eV per atom on average, and a compound carries its elements' errors in proportion.", "A label such as O1 counts that element's sites, in the structure's order.", "The formation energy is relative to fcc Cu, black P (measured enthalpies usually start from red P or else from white P, which lies higher) and O₂ molecules.", "Its gap is called direct or indirect in the zone of the magnetic cell, which is twice as large as the crystal's primitive cell and folds its bands.", "r²SCAN can choose the wrong magnetic order, or give one to a crystal that really has none."], "caution": "Some of these results are doubtful; see the notes after them.", "values": {"formation_energy_eV_per_atom": -1.808, "energy_above_hull_meV_per_atom": 0, "cohesive_energy_eV_per_atom": 4.94, "band_gap_eV": 1.59, "gap_is_direct": false, "least_direct_gap_eV": 1.63, "density_g_per_cm3": 4.12, "volume_Å3_per_atom": 11.02, "magnetic_order": "antiferromagnetic", "kind_of_order_is_decided_in_this_method": true, "net_moment_μB_per_formula_unit": 0.0, "dimensions_of_bonding": 3, "is_polar": false, "nearest_neighbours_Å": {"P–O": 1.51, "Cu–O": 1.92}, "neighbours": {"Cu": "6 O (2 at 1.92, 2 at 1.98 and 2 at 2.63 Å)", "P": "4 O (2 at 1.51, 1 at 1.55 and 1 at 1.58 Å)", "O1": "2 P at 1.58 Å (180° apart)", "O2": "1 P at 1.55 Å and 2 Cu at 1.98 Å", "O3": "1 P at 1.51 Å and 2 Cu at 1.92 and 2.63 Å"}, "shortest_distances_of_other_pairs_Å": {"Cu–Cu": 3.06}, "lowest_mixture_of_other_formulas": [{"formula": "Cu3(PO4)2", "space_group": "P-1", "share_of_atoms": 0.591, "formation_energy_eV_per_atom": -1.667, "structure_is_from": "the Materials Project"}, {"formula": "CuP2O6", "space_group": "C2/c", "share_of_atoms": 0.409, "formation_energy_eV_per_atom": -1.973, "structure_is_from": "the Materials Project"}], "energy_above_that_mixture_meV_per_atom": -16}, "measured": ["Measured on Cu2P2O7 (C2/c): density 4.15 g/cm³.", "Measured: volume 10.91 Å³/atom (diffraction)."], "structure": {"cell": {"a": 6.947, "b": 8.122, "c": 4.576, "beta": 110.08}, "sites": [["Cu", "4g", 0, 0.3118, 0], ["P", "4i", 0.199, 0, 0.4085], ["O", "2c", 0, 0, 0.5], ["O", "4i", 0.3786, 0, 0.7223], ["O", "8j", 0.2018, 0.1551, 0.2275]], "relaxed_in": "r²SCAN", "before_relaxation": {"source": "a calculated one from the Materials Project", "space_group": "C2/m", "cell": {"a": 6.892, "b": 8.109, "c": 4.567, "beta": 109.73}, "sites": [["Cu", "4g", 0, 0.3125, 0], ["P", "4i", 0.1998, 0, 0.4078], ["O", "2c", 0, 0, 0.5], ["O", "4i", 0.3791, 0, 0.72], ["O", "8j", 0.2028, 0.155, 0.2268]]}}, "notes_on_the_results": {"notes": ["Through its 6 O, Cu shares edges with 3 Cu, and corners with 6 P. Through its 4 O, P shares corners with 6 Cu and 1 P (P–O–P 180°).", "Another structure of this formula, a measured one (COD 9007764) in space group C2/c, lies 3 meV per atom below the crystal, which counts as a tie, and its volume is about 2% larger.", "The relaxed crystal is itself among the listed phases, and the Materials Project or the COD lists a sample in its space group.", "Without a U, the gap in r²SCAN of a compound with moments on an open d shell can be several times too narrow."]}, "run_times": {"relaxation_and_ground_state": ["r²SCAN single point, 8 runs (11 atoms): from 6 s (80 k-points, spin-polarised) to 13 s (180 k-points, spin-polarised, light settings) on 4 vCPUs (AMD EPYC), summing to 79 s.", "r²SCAN single point, 13 runs (spin-polarised): from 6 s (22 atoms, 75 k-points, light settings) to 27 s (22 atoms, 90 k-points, light settings) on 16 vCPUs, summing to 2.2 min.", "r²SCAN relaxation, 2 runs (spin-polarised): 11 s (11 atoms, 160 k-points, 7 steps) and 11 s (22 atoms, 40 k-points, 6 steps) on 16 vCPUs.", "r²SCAN single point with band energies, 3 runs (22 atoms, 162 k-points, spin-polarised): from 16 s (bands at 30 k-points) to 23 s (bands at 110 k-points) on 16 vCPUs (AMD EPYC), summing to 60 s.", "Together these used 62 vCPU-minutes."]}}